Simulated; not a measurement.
{"material": "amorphous Nb₀.₆Si₀.₄O₂.₃ on monolayer MoTe₂", "family": "amorphous insulators on monolayer channels", "design": {"channel": "MoTe2", "host": "Nb", "guest": "Si", "share": 0.4, "nitrogen": 0}, "what": "band alignment of amorphous Nb₀.₆Si₀.₄O₂.₃ and monolayer MoTe₂, as the mean of 15 stacks", "method": "A stack is periodic, with one perfect trigonal prismatic sheet of 12 formula units between the two faces of a film of the insulator. The film was melted and quenched alone by the learned potential PET-MAD, with every mass set to 25 u, and four hydrogens on each face, which extra anions balance (two H₂O in an oxide). Restraints kept it within 21 Å, the anions apart, and each hydrogen on an anion near its face. That potential, with D3's dispersion, laid the sheet on the film and set the stack's height. Then r²SCAN+rVV10 relaxed its atoms for up to about eight steps at Γ, and r²SCAN at one other k-point lined up the sheet and the film's middle by the potentials at their atoms. The insulator's edges are medians over 6 cells of the glass alone, which PET-MAD quenched and r²SCAN relaxed. They are from PBE0 with 1/ε∞ of exact exchange, in one snapshot of PET-MAD's zero-point and 300 K vibrations. The sheet is cut from the 2H crystal, as r²SCAN+rVV10 relaxes that. Its edges are the free sheet's in HSE06, each moved as spin–orbit coupling moves r²SCAN's. The code is our DFT code, but for the crystal, the spin–orbit shifts and the glass's ε∞, which are VASP's. VASP is version 6.6.1, in our patched build r9 for the channel, and our patched build r10 for the permittivity. Stacks and cells of the glass are tested by their structures, with limits of our own, and those that fail are left out of the means. A stack fails if its film flew apart in the melt, if its film is polarised, if it holds a molecule of N₂, or if it partly crystallised. A cell of the glass fails for either of the last two reasons, and also counts as partly crystallised if neighbouring cations' bond-order vectors q₆ overlap by over 0.5 on average. One with a bond between two anions is also run in r²SCAN on 2×2×2 k-points, and fails unless it has a gap of at least 0.5 eV there. Any that fail several tests are counted under only one. The method's own check against measurements was made without these tests. A film counts as polarised if its ions' formal charges, such as −2 for O, add up to a dipole of over 15 e Å, or if its potential varies by over 1 eV with depth. That potential is r²SCAN's at the atoms, less the bulk glass's, averaged over each of six layers 3 Å deep, and without the part that the two surfaces share in the median of this design's films. In 1 of the 6 cells of the glass that count, the relaxation stopped with a force of over 0.1 eV/Å left. The largest is 0.11 eV/Å. In 5 of the 6 cells of the glass that count, the conduction edge passes over a different number of empty levels in the snapshot than at rest, so its shift with the vibrations is partly a change of level. PET-MAD gives forces in two ways, as the gradient of its energy and by a quicker direct prediction, which needn't agree with it. The glass alone was quenched with the gradient. The stacks, and the glasses in the method's own check against measurements, were quenched with the direct forces. The optical permittivity is from r²SCAN in VASP.", "check_against_measurements": {"summary": "This method failed its check, against 20 barriers for holes by photoemission on MoS₂ and WS₂ of one or more layers. A change of insulator was 1.31 eV off (root mean square), where 0.5 was allowed and predicting no change gives 1.28. The values were 1.0 eV off, and the worst, one each of TiO₂ and ZnO, 2.5 eV. Three changes of channel on silica were 0.95 eV off, against 0.57. Six conduction edges by internal photoemission were from 0.4 eV too low to 1.4 eV too high. These figures are from before hydrogen was tethered to the anions in the melt. The channel's gap, which the barrier for electrons subtracts, is unchecked, as are the density, the permittivity and the bonds.", "properties": {}}, "caveats": ["A stack has a gap if r²SCAN gives it over 0.3 eV at its one k-point. The others are averaged in, and the mean is unsound if they are the majority.", "By our own rule, a cell is partly crystallised if its cations' strongest Bragg peak is over half a perfect crystal's. Glassy ones have 0.15 to 0.4 of it, and some lie between.", "The hybrid's gaps of these glasses can miss those of real films by about 2 eV either way. Silica's is 9.9 eV against a measured 8.9 (Afanas'ev and Stesmans, 2000).", "The quick quench leaves defects in some films, such as molecules of water, or silicon with under four anions."], "caution": "Some of these results are doubtful; see the notes after them.", "percent_of_stacks_with_a_gap": 46.667, "channel_gap_ev": 1.373, "values": {"electron_barrier_ev": null, "hole_barrier_ev": null, "insulator_gap_ev": 5.825, "density_g_cm3": 3.179, "optical_permittivity": 3.194}, "standard_errors_of_sampling": {"electron_barrier_ev": 0.065, "hole_barrier_ev": 0.091, "insulator_gap_ev": 0.086, "density_g_cm3": 0.054, "optical_permittivity": 0.074}, "standard_deviation_between_stacks_ev": 0.193, "with_the_glass_edges_from": {"r2scan": {"electron_barrier_ev": null, "hole_barrier_ev": null}, "hse06": {"electron_barrier_ev": null, "hole_barrier_ev": null}, "dielectric_dependent_pbe0_at_rest": {"electron_barrier_ev": null, "hole_barrier_ev": null}}, "tests_of_the_structures": {"stacks": {"calculated": 16, "passed": 15, "polarised": 1}, "cells_of_the_glass": {"calculated": 6, "passed": 6}}, "estimate_for_four_sheets": {"how": "No such stack was calculated. Four free sheets' edges are placed by the potentials at their outermost sheet's atoms, in the monolayer's line-up. They are from a 6×6 k-mesh, which can widen the gap by about 0.1 eV.", "electron_barrier_ev": null, "hole_barrier_ev": null, "channel_gap_ev": 1.36}, "definitions": "The barrier for holes is the channel's valence edge less the insulator's, and that for electrons is the insulator's conduction edge less the channel's. By our own rule, the glass's valence edge passes over one filled level for every 20 anions, which in oxides usually puts it 0.2 to 0.7 eV under the highest, and with nitrogen can put it further. Its conduction edge passes over up to as many empty levels that are spread over fewer than ten atoms.", "notes_on_the_results": {"caveats": ["The barriers rest on the dipoles of the film's faces, which the potential and the assumed amount of hydrogen set, and the standard errors leave that out. The potential feels no long-range field, and nothing keeps a film unpolarised. So a stack's barriers are for the film's middle, between faces whose own can differ by up to 1 eV in the stacks that count. An insulator that is grown on a sheet may meet it quite differently, and its screening of the sheet's gap isn't included."], "why_null": "Most of this design's stacks have no gap, so charge can cross their interfaces and pin the line-up. The mean barriers are left null, as are those of each stack with no gap."}, "run_times": ["r²SCAN and HSE06 on the channel in our DFT code, 2 runs (3 to 12 atoms): 17 to 235 s each on 16 vCPUs (AMD EPYC, Intel Xeon).", "melt and quench of the film with PET-MAD, 16 runs (154 atoms): 963 to 2,609 s each on 4 vCPUs (AMD EPYC, Intel Xeon).", "relaxation of the sheet on the film with PET-MAD and D3, 16 runs (190 atoms): 459 to 737 s each on 4 vCPUs (AMD EPYC).", "r²SCAN+rVV10 relaxation of the stack in our DFT code, 16 runs (190 atoms): 121 to 253 s each on 16 vCPUs (AMD EPYC, Intel Xeon).", "melt, quench and vibrations of the glass with PET-MAD, on its energy's gradient, 6 runs (99 atoms): 3,130 to 3,443 s each on 4 vCPUs (AMD EPYC).", "r²SCAN relaxation of the glass in our DFT code, 6 runs (99 atoms): 164 to 548 s each on 16 vCPUs (AMD EPYC, Intel Xeon).", "levels of the glass in our DFT code, once with HSE06 and twice with dielectric-dependent PBE0, 6 runs (99 atoms): 202 to 544 s each on 16 vCPUs (AMD EPYC, Intel Xeon)."]}